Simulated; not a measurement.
{"formula": "Sr2PdAuN", "space_group": "P4/mmm", "property": "orbital make-up of the electronic states", "method": {"name": "r²SCAN, with Löwdin's projections of the states", "program": "our DFT code", "known_error": "In our tests on 61 crystals, our DFT code and VASP agreed within 0.05 eV on a centre and 1 point on a share nine times in ten, but another choice of orbitals often changes a share by 10 to 60% of itself, and typically moves a centre by 0.1 eV, or by 0.3 for an early metal's d and 0.7 for a metal's p."}, "notes": ["Our DFT code projects the states on free atoms' orbitals, made orthogonal by Löwdin's method, and our own script averages over energy, so counts and shares are approximate.", "A shell's centre is the mean energy of the middle 80% of its filled states, over all its element's atoms, and its marks are the means around their 10% and 90% points. Its count includes its share of the bonds, so a formally empty shell has one too.", "What a shell has below the lowest energy that is counted, as in the 2s bands of N, O and F, is left out, so its count can be short.", "Energies are from the Fermi level, and states are counted down to −12 eV. A shell may have gaps between its marks, so its centre is a mean and needn't be a level. Weight in a distant band can pull a mark far out, and the centre too.", "Densities of states are of both spins, and are converged to about 5%, except beside narrow peaks and in dips. Those at the Fermi level are averaged over about 0.1 eV, so beside a steep edge they take in its tail.", "The rest of the states lies in shells that aren't named, such as most elements' outer s, or in no orbital, as between the atoms. Most metals' empty p shells aren't projected on, so their neighbours' counts and shares take in part of that weight.", "The empty d shell of Sr is projected on for the shares, and not for the counts.", "The d shell of Sr is wide enough to take in part of the neighbours' states, so its weight at the Fermi level can be too high.", "These states are calculated without spin–orbit coupling, which would split Au 5d."], "caution": "The crystal's structure or ground state is in some doubt; see the notes after the results.", "structure": {"cell": {"a": 5.284, "c": 3.97}, "sites": [["Sr", "2e", 0, 0.5, 0.5], ["Pd", "1a", 0, 0, 0], ["Au", "1c", 0.5, 0.5, 0], ["N", "1b", 0, 0, 0.5]], "relaxed_in": "r²SCAN", "starting_structure": "a calculated one from the Alexandria database"}, "values": {"filled_shells": {"Pd 4d": {"electrons_per_atom": 9.0, "centre_eV": -3.31, "lower_mark_eV": -5.1, "upper_mark_eV": -1.6}, "Au 5d": {"electrons_per_atom": 9.9, "centre_eV": -4.69, "lower_mark_eV": -4.9, "upper_mark_eV": -4.4}, "N 2p": {"electrons_per_atom": 4.5, "centre_eV": -3.3, "lower_mark_eV": -5.8, "upper_mark_eV": -0.7}}, "states_at_the_fermi_level_per_eV_per_atom": 0.41, "shares_at_the_fermi_level_percent": {"Sr 4d": 35, "N 2p": 26, "Pd 4d": 23, "Au 5d": 1, "the rest": 15}, "states_at_the_fermi_level_per_eV_per_atom_of_its_element": {"Sr 4d": 0.36, "Pd 4d": 0.47, "Au 5d": 0.016, "N 2p": 0.53}}, "ground_state": {"method": "r²SCAN", "program": "our DFT code", "energy_above_hull_meV_per_atom": 55, "magnetic_order": "antiferromagnetic", "kind_of_order_is_decided_in_this_method": false}, "notes_on_the_results": {"notes": ["Within 1.5 eV of the Fermi level the density of states, per eV and atom and averaged over about 0.1 eV, is highest (0.59) at +0.85 eV. Within 1.5 eV of the Fermi level it is lowest (0.24) at −1.15 eV.", "The remaining notes are on the crystal's structure and ground state.", "The magnetic order is undecided, since the lowest states are too close to rank with confidence. Only some starts reach its moments, and DFT often gives such a metal moments that the real one lacks, so this one's may not be real."]}, "run_times": {"this_property": ["Our DFT code, r²SCAN single point with density of states, 6 runs (10 atoms, 1,377-point k-mesh for the density of states, spin-polarised): from 21 s (225 k-points) to 2.7 min (686 k-points) on 16 vCPUs (AMD EPYC), summing to 11 min.", "Of these, the runs added for the analysis of the shells (methods run: r²SCAN) used 87 vCPU-minutes.", "Of these, the runs added for the analysis of the Fermi level (methods run: r²SCAN) used 85 vCPU-minutes.", "A calculation may also rest on runs that weren't added for it."]}}